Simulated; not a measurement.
{"formula": "C20H10O2", "space_group": "C2/c", "property": "orbital make-up of the electronic states", "method": {"name": "r²SCAN+rVV10, with Löwdin's projections of the states", "program": "our DFT code", "known_error": "In our tests on 61 crystals, our DFT code and VASP agreed within 0.05 eV on a centre and 1 point on a share nine times in ten, but another choice of orbitals often changes a share by 10 to 60% of itself, and typically moves a centre by 0.1 eV, or by 0.3 for an early metal's d and 0.7 for a metal's p."}, "notes": ["Our DFT code projects the states on free atoms' orbitals, made orthogonal by Löwdin's method, and our own script averages over energy, so counts and shares are approximate.", "A shell's centre is the mean energy of the middle 80% of its filled states, over all its element's atoms, and its marks are the means around their 10% and 90% points. Its count includes its share of the bonds, so a formally empty shell has one too.", "Energies are from the valence-band top, and states are counted down to −12 eV. A shell may have gaps between its marks, so its centre is a mean and needn't be a level. Weight in a distant band can pull a mark far out, and the centre too.", "The shares of the highest filled and the lowest empty state are means over any states that are degenerate with them. Those within 0.3 eV can differ, since a flatter band nearby can outweigh that state.", "The rest of the states lies in shells that aren't named, such as most elements' outer s, or in no orbital, as between the atoms."], "caution": "Some of these results are doubtful; see the notes after them.", "values": {"filled_shells": {"C 2p": {"electrons_per_atom": 2.6, "centre_eV": -5.73, "lower_mark_eV": -9.7, "upper_mark_eV": -2.0}, "H 1s": {"electrons_per_atom": 0.7, "centre_eV": -6.74, "lower_mark_eV": -10.1, "upper_mark_eV": -4.3}, "O 2p": {"electrons_per_atom": 4.0, "centre_eV": -6.16, "lower_mark_eV": -9.5, "upper_mark_eV": -2.6}}, "shares_within_0.3_eV_of_the_valence_band_top_percent": {"C 2p": 81, "O 2p": 17, "the rest": 1}, "shares_within_0.3_eV_of_the_conduction_band_bottom_percent": {"C 2p": 91, "O 2p": 4, "the rest": 4}, "shares_of_the_highest_filled_state_percent": {"C 2p": 85, "O 2p": 14, "the rest": 1}, "shares_of_the_lowest_empty_state_percent": {"C 2p": 92, "O 2p": 4, "the rest": 4}}, "structure": {"cell": {"a": 15.693, "b": 4.883, "c": 15.862, "beta": 90.29}, "sites": [["C", "8f", 0.0712, 0.1199, 0.3773], ["C", "8f", 0.1057, 0.3228, 0.3243], ["C", "8f", 0.1085, 0.4167, 0.582], ["C", "8f", 0.1256, 0.033, 0.9268], ["C", "8f", 0.1443, 0.3838, 0.0292], ["C", "8f", 0.1612, 0.2551, 0.631], ["C", "8f", 0.1919, 0.3723, 0.3203], ["C", "8f", 0.2144, 0.0101, 0.423], ["C", "8f", 0.2312, 0.3493, 0.0268], ["C", "8f", 0.2488, 0.2144, 0.3695], ["H", "8f", 0.003, 0.0884, 0.3813], ["H", "8f", 0.04, 0.3895, 0.5819], ["H", "8f", 0.0627, 0.4463, 0.2864], ["H", "8f", 0.1339, 0.0999, 0.6719], ["H", "8f", 0.2168, 0.5312, 0.2797], ["O", "8f", 0.091, 0.2258, 0.98]], "relaxed_in": "r²SCAN+rVV10", "starting_structure": "a measured one from the Crystallography Open Database"}, "ground_state": {"method": "r²SCAN+rVV10", "program": "our DFT code", "energy_above_hull_meV_per_atom": 206, "magnetic_order": "none"}, "notes_on_the_results": {"notes": ["What a shell has below the lowest energy that is counted, as in the 2s bands of N, O and F, is left out, so its count can be short. That limit may run through a band here, so the marks and centres of H 1s may depend on it.", "The remaining notes are on the crystal's structure and ground state.", "Its volume ends 5% smaller than in the measured structure from which it began. The calculation leaves out thermal and zero-point expansion.", "In our tests on crystals of molecules, so narrow a gap in r²SCAN+rVV10 was typically 25 to 40% narrower than HSE06's, which may itself be too narrow."]}, "run_times": {"this_property": ["Our DFT code, r²SCAN+rVV10 single point with density of states (64 atoms, 108 k-points, 576-point k-mesh for the density of states): 1.8 min on 16 vCPUs (AMD EPYC)."]}}